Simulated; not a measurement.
{"formula": "Pt5RhSe12", "space_group": "C2/m", "property": "orbital make-up of the electronic states", "method": {"name": "r²SCAN+rVV10, with Löwdin's projections of the states", "program": "our DFT code", "known_error": "In our tests on 61 crystals, our DFT code and VASP agreed within 0.05 eV on a centre and 1 point on a share nine times in ten, but another choice of orbitals often changes a share by 10 to 60% of itself, and typically moves a centre by 0.1 eV, or by 0.3 for an early metal's d and 0.7 for a metal's p."}, "notes": ["Our DFT code projects the states on free atoms' orbitals, made orthogonal by Löwdin's method, and our own script averages over energy, so counts and shares are approximate.", "A shell's centre is the mean energy of the middle 80% of its filled states, over all its element's atoms, and its marks are the means around their 10% and 90% points. Its count includes its share of the bonds, so a formally empty shell has one too.", "Energies are from the Fermi level, and states are counted down to −12 eV, or −17 for Se 4p. A shell may have gaps between its marks, so its centre is a mean and needn't be a level. Weight in a distant band can pull a mark far out, and the centre too.", "Densities of states are of both spins, and are converged to about 5%, except beside narrow peaks and in dips. Those at the Fermi level are averaged over about 0.1 eV, so beside a steep edge they take in its tail.", "The rest of the states lies in shells that aren't named, such as most elements' outer s, or in no orbital, as between the atoms. Most metals' empty p shells aren't projected on, so their neighbours' counts and shares take in part of that weight.", "These states are calculated without spin–orbit coupling, which would split Pt 5d and Se 4p."], "structure": {"cell": {"a": 6.431, "b": 11.139, "c": 10.869, "beta": 101.41}, "sites": [["Pt", "2a", 0, 0, 0], ["Pt", "4g", 0, 0.3333, 0], ["Pt", "4h", 0, 0.1666, 0.5], ["Rh", "2d", 0, 0.5, 0.5], ["Se", "4i", 0.2096, 0, 0.6211], ["Se", "4i", 0.3742, 0, 0.1223], ["Se", "8j", 0.1256, 0.1667, 0.8774], ["Se", "8j", 0.2061, 0.3345, 0.6211]], "relaxed_in": "r²SCAN+rVV10", "starting_structure": "a calculated one from the Alexandria database"}, "values": {"filled_shells": {"Pt 5d": {"electrons_per_atom": 8.4, "centre_eV": -4.08, "lower_mark_eV": -6.0, "upper_mark_eV": -1.9}, "Rh 4d": {"electrons_per_atom": 7.9, "centre_eV": -2.45, "lower_mark_eV": -4.9, "upper_mark_eV": -0.8}, "Se 4p": {"electrons_per_atom": 4.3, "centre_eV": -3.51, "lower_mark_eV": -6.2, "upper_mark_eV": -0.9}}, "states_at_the_fermi_level_per_eV_per_atom": 0.2, "mean_states_per_eV_per_atom_in_ranges_from_the_fermi_level": {"−1.5 to 0 eV": 0.61, "−0.3 to 0 eV": 0.25, "0 to 0.3 eV": 0.15, "0 to 1.5 eV": 0.29}, "shares_at_the_fermi_level_percent": {"Se 4p": 78, "Pt 5d": 11, "Rh 4d": 7, "the rest": 4}, "states_at_the_fermi_level_per_eV_per_atom_of_its_element": {"Pt 5d": 0.08, "Rh 4d": 0.26, "Se 4p": 0.24}}, "ground_state": {"method": "r²SCAN+rVV10", "program": "our DFT code", "energy_above_hull_meV_per_atom": 12, "magnetic_order": "none"}, "notes_on_the_results": {"notes": ["Within 1.5 eV of the Fermi level the density of states, per eV and atom and averaged over about 0.1 eV, is highest (1.06) at the lower end of that range. Within 1.5 eV of the Fermi level it is lowest (0.014) at +0.60 eV."]}, "run_times": {"this_property": ["Our DFT code, r²SCAN+rVV10 single point with density of states (18 atoms, 196 k-points, 1,008-point k-mesh for the density of states): 93 s on 16 vCPUs (AMD EPYC)."]}}